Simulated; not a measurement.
{"formula": "Sr3Ru2O7", "space_group": "Ccce", "property": "surface energy and work function", "of": {"face": "(0 0 1)", "termination": "2 O, with Sr3Ru2O3 at 1.18 Å beneath it as cut"}, "method": {"name": "r²SCAN on a slab", "program": "dft", "known_error": "In our r²SCAN tests on four faces of Fe and Ni, work functions were 0.25 to 1.0 eV too low, and Fe's mean surface energy matched measurement; other magnets' are untested."}, "notes": ["The slab was started in the crystal's magnetic order, and no other was tried at the face.", "The surface stress is rough: in our test on one face of a metal, it went from 0.8 to 1.9 N/m with the mesh and the thickness.", "The moments are sizes, for each element's outermost atoms, however deep those lie. Each is within a sphere whose radius is about 0.4 of its atom's shortest bond, so a change in that bond at the face changes the value by that alone.", "The cut breaks 24.6 Sr–O (2.77 to 2.98 Å) and 7.0 Ru–O (1.98 Å) bonds per nm², for the two new faces together.", "The slab is bare and stoichiometric. A learned potential (PET-OMat) chose its cut and starting positions, from which r²SCAN relaxed it. A reconstruction may have been missed, and no other thickness was tried.", "The remaining notes are on the crystal's structure and ground state.", "Without a U, r²SCAN can turn an insulating oxide or halide with moments into a metal.", "r²SCAN can give a metal moments that are too large, or that the real one lacks, and can choose the wrong order."], "caution": "The crystal's structure or ground state is in some doubt; see the notes after the results.", "values": {"surface_energy_J_per_m2": 1.18, "work_function_eV": 3.89, "tensile_surface_stress_averaged_over_directions_N_per_m": 0.4, "outer_atoms_move_out_from_slab_middle_A": {"O": -0.12}, "moment_within_spheres_of_topmost_atoms_μB": {"Ru": 1.1}, "their_moment_within_spheres_in_the_crystal_μB": {"Ru": 1.12}}, "structure": {"origin_choice": 2, "cell": {"a": 5.531, "b": 20.583, "c": 5.531}, "sites": [["Sr", "4a", 0, 0.25, 0.25], ["Sr", "8f", 0, 0.0644, 0.25], ["Ru", "8f", 0, 0.6531, 0.25], ["O", "4b", 0, 0.25, 0.75], ["O", "8f", 0, 0.5555, 0.25], ["O", "16i", 0.2142, 0.154, 0.036]], "relaxed_in": "r²SCAN", "starting_structure": "a calculated one from the Materials Project", "slab": {"atoms": 48, "thickness_A": 11.1, "surface_cell": {"a": 5.53, "b": 10.66, "gamma": 105.0}}}, "ground_state": {"method": "r²SCAN", "program": "dft", "energy_above_hull_meV_per_atom": 0, "magnetic_order": "ferromagnetic", "kind_of_order_is_decided_in_this_method": false}, "notes_on_the_results": {"notes": ["The remaining notes are on the crystal's structure and ground state.", "The magnetic order is undecided, since the lowest states are too close to rank with confidence.", "The ground state leaves out spin–orbit coupling, which is strong on Ru, and can change or remove the moments, and with them the order and any gap."]}, "run_times": {"this_property": ["The learned potential PET-OMat, first guess at the structure, which DFT may not use (24 atoms): 11 s on 4 vCPUs (AMD EPYC).", "The learned potential PET-OMat, screening and relaxations of candidate slabs, 4 runs: from 91 s (at most 96 atoms, 1 face) to 7.6 min (at most 96 atoms, 12 faces) on 16 vCPUs, summing to 13 min.", "r²SCAN relaxation in a fixed cell, 3 runs (spin-polarised, cell with vacuum): from 3.9 min (24 atoms, 49 k-points, 5 steps) to 22 min (48 atoms, 28 k-points, 11 steps) on 16 vCPUs (AMD EPYC), summing to 43 min.", "r²SCAN single point, 6 runs (spin-polarised): from 96 s (24 atoms, 100 k-points, cell with vacuum) to 7.3 min (48 atoms, 60 k-points, cell with vacuum) on 16 vCPUs, summing to 27 min.", "Together these used 22 vCPU-hours.", "These runs were for 3 cuts of its faces together."]}}